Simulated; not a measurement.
{"formula": "KAgF4", "space_group": "I4/mcm", "property": "large polarons", "method": {"name": "r²SCAN, by Fröhlich's model and Feynman's solution of it, from the band masses, the Born charges and the vibrations at Γ", "program": "dft", "known_error": "In our tests on six simple semiconductors and halides, the electrons' coupling lay within 20% of the value that follows from measurements in five (listed by Devreese, arXiv:cond-mat/0004497) and was half of it in CuCl (whose measured phonon we took from memory), and holes, edges of d or f bands and compounds of Pb, Bi or Po weren't tested."}, "notes": ["Masses are in electron masses, at the polar phonons' energy from each band edge, and α is the Fröhlich coupling. The model leaves out short-range forces, which can trap a carrier whatever its α.", "Here k is in the reciprocal vectors of the cell that is given.", "The remaining notes are on the crystal's structure and ground state.", "In our tests on oxides and fluorides of Cu or Ag that is beyond divalent, the gap in r²SCAN was typically 45 to 65% narrower than HSE06's, which may itself be too wide."], "caution": "Some of these results are doubtful; see the notes after them.", "structure": {"cell": {"a": 5.821, "c": 11.643}, "sites": [["K", "4a", 0, 0, 0.25], ["Ag", "4d", 0, 0.5, 0], ["F", "16l", 0.1679, 0.6679, 0.1146]], "relaxed_in": "r²SCAN", "starting_structure": "a measured one from the Crystallography Open Database"}, "values": {"electron_frohlich_coupling": 10.5, "electron_polaron_binding_meV": null, "electron_polaron_mass_m_e": null, "hole_frohlich_coupling": 8.62, "hole_polaron_binding_meV": null, "hole_polaron_mass_m_e": null, "mean_longitudinal_polar_phonon_meV": 29}, "ground_state": {"method": "r²SCAN", "program": "dft", "energy_above_hull_meV_per_atom": 0, "magnetic_order": "none"}, "notes_on_the_results": {"notes": ["ε∞ is 2.38 and ε₀ is 4.57, and 1/ε∞ − 1/ε₀, as a mean over directions, is 0.201. The longitudinal polar modes that screen most lie between 11 and 77 meV. One mean stands for them only roughly.", "Electrons, at the zone-boundary point k = (0.5, 0.5, 0): the conductivity mass is 4.4, and α uses ⟨√m⟩² = 5.0. Summed over the polar modes, α is 10.49, and with a mean phonon of 29 meV the length √(ħ/2mω) is 5.1 Å. The polaron is bound by 419 meV, and its mass is 1100. With the band's anisotropy, the coupling is taken to add to the polaron's mass as α = 11.81 would in a round band. By direction and band, the masses run from about 2.2 to 8.5 or more, so one mass stands for them only roughly. The polaron's binding and mass count as no value, since so strongly coupled a carrier may well trap itself and hop, which a large polaron's model doesn't describe.", "Holes, at the zone-boundary point k = (0, 0, 1): the conductivity mass is 3.4, and α uses ⟨√m⟩² = 3.6. Summed over the polar modes, α is 8.62, and with a mean phonon of 30 meV the length √(ħ/2mω) is 5.9 Å. The polaron is bound by 319 meV, and its mass is 280. The polaron's binding and mass count as no value, since so strongly coupled a carrier may well trap itself and hop, which a large polaron's model doesn't describe. Another valley at a point near k = (0.5, 0.5, 0), 0.08 eV further from the gap, is left out.", "The lowest vibration at Γ, at 22 cm⁻¹, is too near zero to tell whether the crystal would distort."]}, "run_times": {"this_property": ["r²SCAN DFPT Γ-point phonons, permittivity and Born charges with their ground state (12 atoms, 75 k-points, further k-points of its own for the field's response): 55 s on 16 vCPUs (Intel Xeon).", "r²SCAN single point with band energies, 5 runs (12 atoms, 75 k-points): from 9 s (bands at 14 k-points) to 22 s (bands at 49 k-points) on 4 vCPUs (Intel Xeon), summing to 64 s.", "Together these used 19 vCPU-minutes."]}}